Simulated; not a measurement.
{"formula": "Zn3P2S8", "space_group": "P-4n2", "property": "shifts of the vibrations at Γ with pressure", "method": {"name": "harmonic modes at Γ, from force constants by perturbation theory in r²SCAN, in cells with 2% less and more volume, with the shape and atoms relaxed", "program": "The DFT code, with our own scripts for the modes and their slopes", "known_error": "In our tests on 14 insulators without moments, half of 62 measured slopes, all under 10 cm⁻¹ per GPa, were met within 0.4, and nine in ten within 1.1."}, "notes": ["A Grüneisen parameter is −d ln ν/d ln V, and a slope is that times the frequency over the bulk modulus, both at zero pressure and 0 K.", "In our tests, two codes' Grüneisen parameters differed by up to 0.15 for lines above 170 cm⁻¹, and mostly by up to 0.4 for those from 90 to 150, and none under 90 was compared. For a line near 90 cm⁻¹ that pressure softens fast, they were −5.9 and −4.4.", "Polar modes are taken at their transverse frequencies.", "The remaining notes are on the crystal's structure and ground state.", "The gap in r²SCAN is typically 20 to 30% too narrow, by our tests."], "values": {"highest_mode_slope_cm-1_per_GPa": 5.0, "highest_mode_gruneisen_parameter": 0.32, "least_gruneisen_parameter_of_modes_from_50_cm-1": -0.2, "modes": [{"frequency_cm-1": 70, "symmetry": "E", "allowed_in": "Raman and infrared", "gruneisen_parameter": 0.8, "slope_cm-1_per_GPa": 1.5, "kinetic_energy_and_motion": "Zn 70%, S 30%"}, {"frequency_cm-1": 72, "symmetry": "A1", "allowed_in": "Raman", "gruneisen_parameter": -0.2, "slope_cm-1_per_GPa": -0.3, "kinetic_energy_and_motion": "Zn 67%, S 29%"}, {"frequency_cm-1": 77, "symmetry": "B2", "allowed_in": "Raman and infrared", "gruneisen_parameter": -0.2, "slope_cm-1_per_GPa": -0.5, "kinetic_energy_and_motion": "Zn 57%, S 38%"}, {"frequency_cm-1": 86, "symmetry": "E", "allowed_in": "Raman and infrared", "gruneisen_parameter": 0.9, "slope_cm-1_per_GPa": 2.0, "kinetic_energy_and_motion": "S 63%, Zn 32%"}, {"frequency_cm-1": 90, "symmetry": "B2", "allowed_in": "Raman and infrared", "gruneisen_parameter": 0.6, "slope_cm-1_per_GPa": 1.4, "kinetic_energy_and_motion": "S 59%, Zn 40%"}, {"frequency_cm-1": 91, "symmetry": "A2", "allowed_in": "neither Raman nor infrared", "gruneisen_parameter": 1.1, "slope_cm-1_per_GPa": 2.6, "kinetic_energy_and_motion": "S 70%, Zn 24%"}, {"frequency_cm-1": 93, "symmetry": "E", "allowed_in": "Raman and infrared", "gruneisen_parameter": 0.8, "slope_cm-1_per_GPa": 1.9, "kinetic_energy_and_motion": "Zn 60%, S 35%"}, {"frequency_cm-1": 98, "symmetry": "E", "allowed_in": "Raman and infrared", "gruneisen_parameter": 0.6, "slope_cm-1_per_GPa": 1.4, "kinetic_energy_and_motion": "S 53%, Zn 44%"}, {"frequency_cm-1": 98, "symmetry": "B1", "allowed_in": "Raman", "gruneisen_parameter": 1.1, "slope_cm-1_per_GPa": 2.7, "kinetic_energy_and_motion": "S 70%, Zn 21%"}, {"frequency_cm-1": 102, "symmetry": "E", "allowed_in": "Raman and infrared", "gruneisen_parameter": 0.5, "slope_cm-1_per_GPa": 1.3, "kinetic_energy_and_motion": "Zn 66%, S 31%"}, {"frequency_cm-1": 103, "symmetry": "E", "allowed_in": "Raman and infrared", "gruneisen_parameter": 0.7, "slope_cm-1_per_GPa": 1.8, "kinetic_energy_and_motion": "S 67%, Zn 29%"}, {"frequency_cm-1": 104, "symmetry": "B1", "allowed_in": "Raman", "gruneisen_parameter": 1.1, "slope_cm-1_per_GPa": 3.0, "kinetic_energy_and_motion": "Zn 80%, S 16%"}, {"frequency_cm-1": 107, "symmetry": "A2", "allowed_in": "neither Raman nor infrared", "gruneisen_parameter": 1.1, "slope_cm-1_per_GPa": 2.9, "kinetic_energy_and_motion": "Zn 56%, S 41%"}, {"frequency_cm-1": 118, "symmetry": "A1", "allowed_in": "Raman", "gruneisen_parameter": 0.8, "slope_cm-1_per_GPa": 2.4, "kinetic_energy_and_motion": "S 88%; shifts PS₄ groups"}, {"frequency_cm-1": 122, "symmetry": "B2", "allowed_in": "Raman and infrared", "gruneisen_parameter": 1.3, "slope_cm-1_per_GPa": 4.0, "kinetic_energy_and_motion": "S 71%, P 21%; shifts PS₄ groups"}, {"frequency_cm-1": 130, "symmetry": "E", "allowed_in": "Raman and infrared", "gruneisen_parameter": 1.3, "slope_cm-1_per_GPa": 4.1, "kinetic_energy_and_motion": "S 44%, Zn 34%, P 22%"}, {"frequency_cm-1": 132, "symmetry": "B1", "allowed_in": "Raman", "gruneisen_parameter": 0.8, "slope_cm-1_per_GPa": 2.6, "kinetic_energy_and_motion": "Zn 70%, S 29%"}, {"frequency_cm-1": 133, "symmetry": "A2", "allowed_in": "neither Raman nor infrared", "gruneisen_parameter": 1.3, "slope_cm-1_per_GPa": 4.4, "kinetic_energy_and_motion": "S 61%, P 26%; shifts PS₄ groups"}, {"frequency_cm-1": 141, "symmetry": "E", "allowed_in": "Raman and infrared", "gruneisen_parameter": 0.4, "slope_cm-1_per_GPa": 1.4, "kinetic_energy_and_motion": "Zn 62%, S 36%"}, {"frequency_cm-1": 199, "symmetry": "E", "allowed_in": "Raman and infrared", "gruneisen_parameter": 0.27, "slope_cm-1_per_GPa": 1.4, "kinetic_energy_and_motion": "S 69%, Zn 18%; bends PS₄ groups"}, {"frequency_cm-1": 199, "symmetry": "A1", "allowed_in": "Raman", "gruneisen_parameter": 0.75, "slope_cm-1_per_GPa": 3.7, "kinetic_energy_and_motion": "S 84%; bends PS₄ groups"}, {"frequency_cm-1": 207, "symmetry": "B1", "allowed_in": "Raman", "gruneisen_parameter": 0.31, "slope_cm-1_per_GPa": 1.6, "kinetic_energy_and_motion": "S 75%, P 20%; bends PS₄ groups"}, {"frequency_cm-1": 213, "symmetry": "A2", "allowed_in": "neither Raman nor infrared", "gruneisen_parameter": 1.22, "slope_cm-1_per_GPa": 6.5, "kinetic_energy_and_motion": "S 83%, P 16%; shifts PS₄ groups"}, {"frequency_cm-1": 221, "symmetry": "B2", "allowed_in": "Raman and infrared", "gruneisen_parameter": 1.51, "slope_cm-1_per_GPa": 8.3, "kinetic_energy_and_motion": "S 59%, Zn 38%; stretches Zn–S"}, {"frequency_cm-1": 224, "symmetry": "A1", "allowed_in": "Raman", "gruneisen_parameter": 1.57, "slope_cm-1_per_GPa": 8.8, "kinetic_energy_and_motion": "S 73%, Zn 24%; stretches Zn–S"}, {"frequency_cm-1": 232, "symmetry": "B1", "allowed_in": "Raman", "gruneisen_parameter": 1.23, "slope_cm-1_per_GPa": 7.1, "kinetic_energy_and_motion": "S 88%; stretches Zn–S"}, {"frequency_cm-1": 237, "symmetry": "E", "allowed_in": "Raman and infrared", "gruneisen_parameter": 1.55, "slope_cm-1_per_GPa": 9.2, "kinetic_energy_and_motion": "S 71%, Zn 25%; stretches Zn–S"}, {"frequency_cm-1": 240, "symmetry": "E", "allowed_in": "Raman and infrared", "gruneisen_parameter": 1.48, "slope_cm-1_per_GPa": 8.8, "kinetic_energy_and_motion": "S 58%, Zn 34%; stretches Zn–S"}, {"frequency_cm-1": 240, "symmetry": "A2", "allowed_in": "neither Raman nor infrared", "gruneisen_parameter": -0.05, "slope_cm-1_per_GPa": -0.3, "kinetic_energy_and_motion": "S 76%, P 23%; bends PS₄ groups"}, {"frequency_cm-1": 263, "symmetry": "B2", "allowed_in": "Raman and infrared", "gruneisen_parameter": 0.4, "slope_cm-1_per_GPa": 2.6, "kinetic_energy_and_motion": "S 73%, P 21%; bends PS₄ groups"}, {"frequency_cm-1": 263, "symmetry": "E", "allowed_in": "Raman and infrared", "gruneisen_parameter": 0.23, "slope_cm-1_per_GPa": 1.5, "kinetic_energy_and_motion": "S 74%, P 24%; bends PS₄ groups"}, {"frequency_cm-1": 274, "symmetry": "A2", "allowed_in": "neither Raman nor infrared", "gruneisen_parameter": 1.13, "slope_cm-1_per_GPa": 7.7, "kinetic_energy_and_motion": "S 99%; turns PS₄ groups"}, {"frequency_cm-1": 276, "symmetry": "B2", "allowed_in": "Raman and infrared", "gruneisen_parameter": 1.31, "slope_cm-1_per_GPa": 9.0, "kinetic_energy_and_motion": "S 83%; turns PS₄ groups"}, {"frequency_cm-1": 281, "symmetry": "E", "allowed_in": "Raman and infrared", "gruneisen_parameter": 1.4, "slope_cm-1_per_GPa": 9.8, "kinetic_energy_and_motion": "S 74%, Zn 25%; turns PS₄ groups"}, {"frequency_cm-1": 309, "symmetry": "A1", "allowed_in": "Raman", "gruneisen_parameter": 0.7, "slope_cm-1_per_GPa": 5.4, "kinetic_energy_and_motion": "S 96%; bends PS₄ groups"}, {"frequency_cm-1": 316, "symmetry": "B1", "allowed_in": "Raman", "gruneisen_parameter": 0.73, "slope_cm-1_per_GPa": 5.8, "kinetic_energy_and_motion": "S 91%; bends PS₄ groups"}, {"frequency_cm-1": 324, "symmetry": "E", "allowed_in": "Raman and infrared", "gruneisen_parameter": 0.62, "slope_cm-1_per_GPa": 5.0, "kinetic_energy_and_motion": "S 72%, Zn 24%; bends PS₄ groups"}, {"frequency_cm-1": 336, "symmetry": "E", "allowed_in": "Raman and infrared", "gruneisen_parameter": 0.8, "slope_cm-1_per_GPa": 6.7, "kinetic_energy_and_motion": "S 83%; bends PS₄ groups"}, {"frequency_cm-1": 340, "symmetry": "A2", "allowed_in": "neither Raman nor infrared", "gruneisen_parameter": 0.88, "slope_cm-1_per_GPa": 7.5, "kinetic_energy_and_motion": "S 94%; bends PS₄ groups"}, {"frequency_cm-1": 342, "symmetry": "A1", "allowed_in": "Raman", "gruneisen_parameter": 0.91, "slope_cm-1_per_GPa": 7.8, "kinetic_energy_and_motion": "S 97%; bends PS₄ groups"}, {"frequency_cm-1": 342, "symmetry": "B2", "allowed_in": "Raman and infrared", "gruneisen_parameter": 0.77, "slope_cm-1_per_GPa": 6.6, "kinetic_energy_and_motion": "S 96%; bends PS₄ groups"}, {"frequency_cm-1": 348, "symmetry": "B1", "allowed_in": "Raman", "gruneisen_parameter": 1.09, "slope_cm-1_per_GPa": 9.4, "kinetic_energy_and_motion": "S 93%; bends PS₄ groups"}, {"frequency_cm-1": 349, "symmetry": "E", "allowed_in": "Raman and infrared", "gruneisen_parameter": 0.68, "slope_cm-1_per_GPa": 6.0, "kinetic_energy_and_motion": "S 80%, Zn 18%; bends PS₄ groups"}, {"frequency_cm-1": 410, "symmetry": "B1", "allowed_in": "Raman", "gruneisen_parameter": 0.41, "slope_cm-1_per_GPa": 4.2, "kinetic_energy_and_motion": "S 96%; stretches P–S symmetrically"}, {"frequency_cm-1": 413, "symmetry": "A1", "allowed_in": "Raman", "gruneisen_parameter": 0.4, "slope_cm-1_per_GPa": 4.1, "kinetic_energy_and_motion": "S 97%; stretches P–S symmetrically"}, {"frequency_cm-1": 414, "symmetry": "E", "allowed_in": "Raman and infrared", "gruneisen_parameter": 0.42, "slope_cm-1_per_GPa": 4.3, "kinetic_energy_and_motion": "S 96%; stretches P–S symmetrically"}, {"frequency_cm-1": 466, "symmetry": "B2", "allowed_in": "Raman and infrared", "gruneisen_parameter": 0.43, "slope_cm-1_per_GPa": 5.0, "kinetic_energy_and_motion": "P 63%, S 37%; stretches P–S antisymmetrically"}, {"frequency_cm-1": 477, "symmetry": "E", "allowed_in": "Raman and infrared", "gruneisen_parameter": 0.44, "slope_cm-1_per_GPa": 5.2, "kinetic_energy_and_motion": "P 61%, S 38%; stretches P–S antisymmetrically"}, {"frequency_cm-1": 494, "symmetry": "A2", "allowed_in": "neither Raman nor infrared", "gruneisen_parameter": 0.39, "slope_cm-1_per_GPa": 4.8, "kinetic_energy_and_motion": "P 61%, S 39%; stretches P–S antisymmetrically"}, {"frequency_cm-1": 539, "symmetry": "E", "allowed_in": "Raman and infrared", "gruneisen_parameter": 0.35, "slope_cm-1_per_GPa": 4.7, "kinetic_energy_and_motion": "P 59%, S 40%; stretches P–S antisymmetrically"}, {"frequency_cm-1": 547, "symmetry": "A1", "allowed_in": "Raman", "gruneisen_parameter": 0.36, "slope_cm-1_per_GPa": 5.0, "kinetic_energy_and_motion": "P 63%, S 36%; stretches P–S antisymmetrically"}, {"frequency_cm-1": 554, "symmetry": "B1", "allowed_in": "Raman", "gruneisen_parameter": 0.31, "slope_cm-1_per_GPa": 4.2, "kinetic_energy_and_motion": "P 58%, S 42%; stretches P–S antisymmetrically"}, {"frequency_cm-1": 609, "symmetry": "E", "allowed_in": "Raman and infrared", "gruneisen_parameter": 0.33, "slope_cm-1_per_GPa": 5.0, "kinetic_energy_and_motion": "P 63%, S 36%; stretches P–S antisymmetrically"}, {"frequency_cm-1": 610, "symmetry": "A2", "allowed_in": "neither Raman nor infrared", "gruneisen_parameter": 0.29, "slope_cm-1_per_GPa": 4.3, "kinetic_energy_and_motion": "P 63%, S 37%; stretches P–S antisymmetrically"}, {"frequency_cm-1": 621, "symmetry": "B2", "allowed_in": "Raman and infrared", "gruneisen_parameter": 0.32, "slope_cm-1_per_GPa": 5.0, "kinetic_energy_and_motion": "P 65%, S 35%; stretches P–S antisymmetrically"}], "bulk_modulus_GPa": 40, "percent_change_of_axes_for_1_percent_of_volume": {"a": 0.43, "c": 0.14}}, "structure": {"cell": {"a": 7.833, "c": 9.096}, "sites": [["Zn", "2a", 0, 0, 0], ["Zn", "4h", 0, 0.5, 0.0154], ["P", "4f", 0.2423, 0.2577, 0.25], ["S", "8i", 0.0235, 0.7485, 0.8622], ["S", "8i", 0.0312, 0.237, 0.3749]], "relaxed_in": "r²SCAN", "starting_structure": "a measured one from the Crystallography Open Database"}, "ground_state": {"method": "r²SCAN", "program": "dft", "energy_above_hull_meV_per_atom": 0, "magnetic_order": "none"}, "notes_on_the_results": {"notes": ["A separate calculation of its harmonic spectrum, by frozen waves, found no imaginary mode at its own wavevectors."]}, "run_times": {"this_property": ["r²SCAN relaxation in a fixed cell, 5 runs (26 atoms, 64 k-points): from 14 s (1 step) to 31 s (5 steps) on 16 vCPUs (AMD EPYC), summing to 2.0 min.", "r²SCAN DFPT Γ-point phonons with their ground state, 3 runs (26 atoms, 36 k-points): 97 s to 3.1 min each on 16 vCPUs, summing to 6.5 min.", "Together these used 2.3 vCPU-hours."]}}